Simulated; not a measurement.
{"formula": "Mg2RhIr5B2", "space_group": "P4/mbm", "property": "Mössbauer parameters", "of": {"nucleus": "193Ir"}, "method": {"name": "r²SCAN", "program": "dft", "known_error": "These runs use the DFT code's usual PAW data, as the ground state did."}, "notes": ["The hyperfine field rests on the calculated magnetic order, leaves out its orbital and dipolar parts, which can be as large, and isn't given as a value. It has hardly been tested at this nucleus, and may be several times off.", "Spin–orbit coupling is left out, which can move the gradients at and beside Ir. In our tests it moved some heavy elements' by next to nothing, and Bi's in Bi₂Se₃ by over half.", "The gradients are those of the magnetic state, whose order, uneven filling of the orbitals or slight distortion can give a site a gradient or an asymmetry that the structure's symmetry forbids.", "Where the asymmetry is near 1, the signs and Vzz's axis say little.", "The remaining notes are on the crystal's structure and ground state.", "The magnetic orders were compared without spin–orbit coupling, which is strong on Rh, and can change which is lowest.", "r²SCAN can give a metal moments that are too large, or that the real one lacks, and can choose the wrong order."], "caution": "Some of these results are doubtful; see the notes after them.", "structure": {"cell": {"a": 9.536, "c": 2.904}, "sites": [["Mg", "4g", 0.1776, 0.6776, 0], ["Rh", "2a", 0, 0, 0], ["Ir", "2c", 0, 0.5, 0.5], ["Ir", "8j", 0.072, 0.2212, 0.5], ["B", "4g", 0.3766, 0.8766, 0]], "relaxed_in": "r²SCAN", "starting_structure": "a calculated one from the Alexandria database"}, "values": {"sites": {"Ir1": {"isomer_shift_mm_per_s": -0.12, "quadrupole_splitting_mm_per_s": -1.48, "Vzz_1e21_V_per_m2": -8.36, "asymmetry": 0.97, "Vzz_axis": "at right angles to c", "contact_hyperfine_field_T": null}, "Ir2": {"isomer_shift_mm_per_s": -0.14, "quadrupole_splitting_mm_per_s": 1.91, "Vzz_1e21_V_per_m2": 12.3, "asymmetry": 0.18, "Vzz_axis": "at right angles to c", "contact_hyperfine_field_T": null}}, "mean_isomer_shift_mm_per_s": -0.14}, "ground_state": {"method": "r²SCAN", "program": "dft", "energy_above_hull_meV_per_atom": 51, "magnetic_order": "antiferromagnetic", "kind_of_order_is_decided_in_this_method": false}, "notes_on_the_results": {"notes": ["The parameters are for atoms at rest. Velocities are for the γ ray of 73 keV. The splitting has the sign of eQVzz, for the ground level's tabulated quadrupole moment Q of +751 mb (Stone, IAEA, INDC(NDS)-0833, 2021). A site's number counts its element's sites in the structure's order.", "At Ir1, a coarser mesh of k-points changes the quadrupole splitting by 0.08 mm/s.", "At Ir1 the calculation gives a contact hyperfine field of zero.", "At Ir2, a coarser mesh of k-points changes the quadrupole splitting by 0.12 mm/s.", "At Ir2 the calculation gives a contact hyperfine field of size 11.5 T.", "By Löwdin's projections in the DFT code, Ir1's d orbitals hold 8.01 electrons, and dxy + dx²−y² − (dxz + dyz)/2 − dz² is +0.36, with z along the axis of Vzz; Ir2's d orbitals hold 8.06 electrons, and dxy + dx²−y² − (dxz + dyz)/2 − dz² is −0.39, with z along the axis of Vzz. These counts move charge from anions to cations, so they compare only between sites with like neighbours, and to about 0.03 electron. A positive imbalance makes Vzz more positive, but uneven p orbitals, which aren't counted, often outweigh it.", "The isomer shift is against Ir metal, from the density at the nucleus by a straight line that is fitted to the measured shifts of 7 sites. So few sites make the known error itself unsure, and five of them are complex ions, which we calculated in salts of our own choice.", "The remaining notes are on the crystal's structure and ground state.", "The magnetic order is undecided, since the lowest states are too close to rank with confidence."]}, "run_times": {"this_property": ["r²SCAN single point with electric field gradients (20 atoms, 700 k-points, spin-polarised): 1.9 min on 16 vCPUs (Intel Xeon).", "r²SCAN single point with electric field gradients on a coarser k-mesh as a check (20 atoms, 324 k-points, spin-polarised): 8.5 min on 4 vCPUs (Intel Xeon).", "r²SCAN single point (20 atoms, 324 k-points, spin-polarised): 82 s on 16 vCPUs (Intel Xeon).", "Together these used 86 vCPU-minutes."]}}